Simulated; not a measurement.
{"material": "TiRe on F-terminated diamond(110)", "family": "contacts to diamond", "design": {"semiconductor": "diamond", "face": "(110)", "contact": "TiRe", "termination": "F"}, "name": "TiRe on F-terminated diamond(110)", "semiconductor": "diamond", "semiconductor_face": "(110)", "contact": "TiRe", "contact_structure": "relaxed from COD 1523516", "contact_space_group": "Pm-3m", "spin": "none, so any magnetic order is left out", "terminating_element": "F", "segregated_element": null, "method": "Periodic cells of alternating semiconductor and contact, each with two interfaces and its own orientation of the contact, which takes the strain. The learned potential PET-MAD chose each cell's endings and arrangement. Our DFT code then relaxed all but the semiconductor's middle in r²SCAN (PAW, 480 eV). A barrier joins r²SCAN's Fermi level to the bulk's HSE06 band edges through the electrostatic potential in that middle, with spin–orbit coupling in the valence edge. It and the interface energy are means of the cell's two interfaces. The interface energy is against the bulk semiconductor and the strained contact, whose strain energy is the learned potential's, at the chemical potentials given, which are in the middle of any range that is left free, and against the pure element for any added atoms. That with no reservoir has each cell at the potentials that favour it least, of those that the two crystals allow. A relaxation has settled once its forces are under 0.12 eV/Å and the next step promises under 0.03 eV, or once they are under 0.35 eV/Å and two steps have gained under 0.03 eV.", "check_against_measurements": {"summary": "This method failed its comparison with measurements on such contacts. Against published hole barriers of 38 contacts on bare or terminated diamond, it was 0.62 eV off (root mean square), and 0.31 eV too high on average. The difference between two contacts or terminations was 0.66 eV off, which ties with the 0.67 eV of predicting none. Compounds and interface energies are unchecked. That comparison came before terminated faces were made to keep their order, and a rerun of most of those cases was no better. The calculated gap is 5.30 eV, against a measured 5.47 (as quoted by Baumann and Nemanich, Journal of Applied Physics 83, 2072, 1998). So these values are this method's, and aren't known to be a real contact's.", "properties": {}}, "notes": ["with one cell, the barrier is that of the arrangement found, and another search could give a different one", "the interface energy includes the added atoms' binding, against their own gas or crystal, so it can be negative", "every interface is clean and at 0 K; the search lets the outer 3 to 4 Å of each crystal mix, which for a reactive metal can take up most or all of the contact, as that may be only 11 Å thick", "the search is short and can miss the lowest arrangement, and the barriers have no image lowering or band bending", "the k-mesh is shifted to leave out the zone's centre, so states at a band's very edge aren't sampled; a negative barrier means that the Fermi level lies in the band, and its size is rough", "VASP supplied the band edges' small steps from the k-mesh to the true extrema, and the spin–orbit shift", "each face has one terminating atom for each of its outer atoms, and the search favoured arrangements that keep that layer on it under the contact"], "caution": "Some of these results are doubtful; see the notes after them.", "electron_barrier_eV": 2.96, "hole_barrier_eV": 2.34, "hse06_band_gap_eV": 5.3, "interface_energy_J_per_m2": -4.13, "interface_energy_with_no_reservoir_J_per_m2": -3.6, "values_are": "means over the cells", "cells_without_a_result": 0, "barrier_standard_error_eV": 0.23, "barrier_standard_error_is": "from the 0.23 eV by which such a contact's cells usually scatter", "chemical_potentials_against_the_elements_eV": {"C": 0.0, "Ti": -0.44, "Re": -0.44}, "cells": [{"contact_face": "(110)", "contact_strains_percent": [-0.6, -0.6], "area_angstrom2": 26.9, "formula": "C72F12Re8Ti12", "electron_barrier_eV": 2.96, "hole_barrier_eV": 2.34, "interface_energy_J_per_m2": -4.13, "k_mesh": [6, 4, 1], "largest_force_eV_per_angstrom": 0.481, "relaxation_settled": false, "thickest_mixed_layer_angstrom": 0.0, "contact_atoms": 20, "contact_atoms_over_3.6_angstrom_from_the_semiconductors": 20, "structure_from_the_learned_potential": {"lattice_angstrom": [[2.518, 3.561, 0.0], [-5.035, 3.561, 0.0], [-2.536, 0.007, 30.908]], "species": ["Ti", "Ti", "Re", "Re", "Ti", "Ti", "F", "F", "F", "F", "F", "F", "C", "C", "C", "C", "C", "C", "C", "C", "C", "C", "C", "C", "C", "C", "C", "C", "C", "C", "C", "C", "C", "C", "C", "C", "C", "C", "C", "C", "C", "C", "C", "C", "C", "C", "C", "C", "C", "C", "C", "C", "C", "C", "C", "C", "C", "C", "C", "C", "C", "C", "C", "C", "C", "C", "C", "C", "C", "C", "C", "C", "C", "C", "C", "C", "C", "C", "C", "C", "C", "C", "C", "C", "F", "F", "F", "F", "F", "F", "Ti", "Ti", "Re", "Re", "Ti", "Ti", "Re", "Re", "Ti", "Ti", "Re", "Re", "Ti", "Ti"], "cartesian_positions_angstrom": [[-2.526, 5.637, -12.176], [0.032, 3.894, -12.169], [-2.504, 2.982, -12.09], [0.012, 1.204, -12.099], [-3.831, 3.784, -10.156], [-1.173, 2.163, -10.132], [-2.501, 3.027, -8.242], [-0.004, 3.024, -8.231], [-2.532, 6.598, -8.218], [-3.766, 4.745, -8.054], [-1.28, 1.174, -8.066], [-1.259, 4.752, -8.071], [-0.007, 2.62, -6.878], [-2.514, 6.183, -6.878], [-2.523, 2.617, -6.871], [-1.261, 5.353, -6.85], [1.259, 1.803, -6.831], [-1.262, 1.797, -6.838], [0.001, 3.574, -5.678], [-0.0, 0.009, -5.682], [-2.52, 3.575, -5.683], [-3.781, 4.431, -5.655], [1.259, 4.431, -5.658], [-1.26, 4.432, -5.658], [0.0, 2.661, -4.406], [-2.518, 6.224, -4.404], [-2.52, 2.665, -4.409], [-1.262, 1.776, -4.403], [1.261, 1.774, -4.401], [-1.26, 5.336, -4.403], [-2.518, 3.561, -3.147], [-1.259, 4.451, -3.147], [-2.518, 7.121, -3.147], [-3.777, 4.451, -3.147], [0.0, 3.561, -3.147], [-1.259, 0.89, -3.147], [-1.259, 5.341, -1.888], [-2.518, 2.67, -1.888], [-3.777, 5.341, -1.888], [-2.518, 6.231, -1.888], [-1.259, 1.78, -1.888], [0.0, 2.67, -1.888], [-2.518, 3.561, -0.629], [-1.259, 4.451, -0.629], [-2.518, 7.121, -0.629], [-3.777, 4.451, -0.629], [0.0, 3.561, -0.629], [1.259, 4.451, -0.629], [-1.259, 5.341, 0.629], [-2.518, 2.67, 0.629], [-3.777, 5.341, 0.629], [-2.518, 6.231, 0.629], [-1.259, 1.78, 0.629], [0.0, 2.67, 0.629], [-2.518, 3.561, 1.888], [-1.259, 4.451, 1.888], [-2.518, 7.121, 1.888], [-3.777, 4.451, 1.888], [0.0, 3.561, 1.888], [1.259, 4.451, 1.888], [-1.259, 5.341, 3.147], [-2.518, 2.67, 3.147], [-3.777, 5.341, 3.147], [-2.518, 6.231, 3.147], [-1.259, 1.78, 3.147], [0.0, 2.67, 3.147], [-0.002, 3.566, 4.402], [-2.518, 3.564, 4.396], [-1.259, 4.451, 4.411], [-3.774, 4.446, 4.406], [-1.261, 0.892, 4.41], [2.518, 3.563, 4.398], [-2.518, 6.225, 5.663], [0.003, 2.663, 5.656], [-2.521, 2.664, 5.657], [1.261, 1.802, 5.679], [-1.259, 5.362, 5.684], [-1.26, 1.802, 5.681], [0.003, 3.591, 6.836], [-2.524, 3.595, 6.835], [-0.004, 0.028, 6.844], [-3.78, 4.414, 6.872], [1.262, 4.414, 6.872], [-1.263, 4.409, 6.882], [0.006, 2.985, 8.068], [-2.503, 6.546, 8.055], [-2.524, 2.967, 8.065], [-1.266, 1.262, 8.214], [-3.76, 4.835, 8.24], [-1.258, 4.822, 8.23], [-2.447, 3.963, 10.122], [-0.065, 2.016, 10.148], [-1.262, 2.999, 12.089], [-3.777, 4.778, 12.084], [-1.244, 5.69, 12.161], [1.237, 3.872, 12.169], [-0.008, 4.773, 14.328], [-2.525, 6.553, 14.312], [-2.523, 3.887, 14.363], [-0.012, 2.098, 14.364], [-1.267, 2.991, 16.568], [-3.784, 4.771, 16.586], [-1.263, 5.665, 16.54], [1.246, 3.877, 16.54]]}, "structure_relaxed_in_r2scan": {"lattice_angstrom": [[2.518, 3.561, 0.0], [-5.035, 3.561, 0.0], [-2.51, -0.035, 32.018]], "species": ["Ti", "Ti", "Re", "Re", "Ti", "Ti", "F", "F", "F", "F", "F", "F", "C", "C", "C", "C", "C", "C", "C", "C", "C", "C", "C", "C", "C", "C", "C", "C", "C", "C", "C", "C", "C", "C", "C", "C", "C", "C", "C", "C", "C", "C", "C", "C", "C", "C", "C", "C", "C", "C", "C", "C", "C", "C", "C", "C", "C", "C", "C", "C", "C", "C", "C", "C", "C", "C", "C", "C", "C", "C", "C", "C", "C", "C", "C", "C", "C", "C", "C", "C", "C", "C", "C", "C", "F", "F", "F", "F", "F", "F", "Ti", "Ti", "Re", "Re", "Ti", "Ti", "Re", "Re", "Ti", "Ti", "Re", "Re", "Ti", "Ti"], "cartesian_positions_angstrom": [[-2.651, 5.684, -12.775], [-0.093, 3.882, -12.765], [-2.628, 3.0, -12.71], [-0.115, 1.226, -12.711], [-3.834, 3.85, -10.774], [-1.411, 2.156, -10.743], [-2.61, 3.058, -9.501], [0.071, 3.031, -8.219], [-2.579, 6.645, -8.179], [-3.667, 4.668, -8.04], [-1.338, 1.328, -8.187], [-1.291, 4.71, -8.052], [0.006, 2.615, -6.918], [-2.514, 6.194, -6.88], [-2.53, 2.663, -6.785], [-1.236, 5.395, -6.867], [1.277, 1.777, -6.853], [-1.304, 1.87, -6.901], [0.006, 3.576, -5.706], [0.0, 0.023, -5.688], [-2.52, 3.574, -5.647], [-3.776, 4.446, -5.646], [1.256, 4.448, -5.698], [-1.253, 4.445, -5.661], [0.003, 2.671, -4.422], [-2.519, 6.234, -4.416], [-2.514, 2.678, -4.386], [-1.259, 1.786, -4.412], [1.258, 1.783, -4.401], [-1.253, 5.344, -4.4], [-2.518, 3.561, -3.147], [-1.259, 4.451, -3.147], [-2.518, 7.121, -3.147], [-3.777, 4.451, -3.147], [0.0, 3.561, -3.147], [-1.259, 0.89, -3.147], [-1.259, 5.341, -1.888], [-2.518, 2.67, -1.888], [-3.777, 5.341, -1.888], [-2.518, 6.231, -1.888], [-1.259, 1.78, -1.888], [0.0, 2.67, -1.888], [-2.518, 3.561, -0.629], [-1.259, 4.451, -0.629], [-2.518, 7.121, -0.629], [-3.777, 4.451, -0.629], [0.0, 3.561, -0.629], [1.259, 4.451, -0.629], [-1.259, 5.341, 0.629], [-2.518, 2.67, 0.629], [-3.777, 5.341, 0.629], [-2.518, 6.231, 0.629], [-1.259, 1.78, 0.629], [0.0, 2.67, 0.629], [-2.518, 3.561, 1.888], [-1.259, 4.451, 1.888], [-2.518, 7.121, 1.888], [-3.777, 4.451, 1.888], [0.0, 3.561, 1.888], [1.259, 4.451, 1.888], [-1.259, 5.341, 3.147], [-2.518, 2.67, 3.147], [-3.777, 5.341, 3.147], [-2.518, 6.231, 3.147], [-1.259, 1.78, 3.147], [0.0, 2.67, 3.147], [-0.003, 3.558, 4.404], [-2.519, 3.563, 4.417], [-1.254, 4.45, 4.423], [-3.776, 4.455, 4.383], [-1.263, 0.886, 4.409], [2.521, 3.558, 4.402], [-2.52, 6.226, 5.666], [-0.001, 2.65, 5.642], [-2.522, 2.66, 5.699], [1.256, 1.782, 5.65], [-1.26, 5.354, 5.71], [-1.263, 1.793, 5.685], [0.017, 3.547, 6.845], [-2.566, 3.647, 6.894], [0.018, 0.049, 6.871], [-3.792, 4.437, 6.793], [1.258, 4.404, 6.877], [-1.252, 4.388, 6.921], [0.088, 2.876, 8.033], [-2.543, 6.496, 8.062], [-2.589, 3.097, 8.182], [-1.306, 1.283, 8.184], [-3.861, 4.818, 9.421], [-1.193, 4.808, 8.23], [-2.651, 3.912, 10.64], [-0.062, 2.033, 10.679], [-1.369, 2.973, 12.616], [-3.88, 4.746, 12.616], [-1.345, 5.633, 12.67], [1.131, 3.866, 12.682], [-0.104, 4.747, 14.82], [-2.622, 6.526, 14.798], [-2.614, 3.854, 14.886], [-0.111, 2.079, 14.887], [-1.363, 2.967, 17.104], [-3.88, 4.746, 17.127], [-1.355, 5.632, 17.035], [1.148, 3.86, 17.035]]}}], "notes_on_the_results": {"notes": ["in cell 1 some or most of the terminating atoms have left the carbon, so the face is no longer as it's named", "the relaxation of cell 1 stopped before it had settled, so those values aren't a fully relaxed interface's", "the search could add or remove atoms at the chemical potentials given, as if from a reservoir, and the interface energy includes what that gained; had the two crystals been their only source, with pure elements left over, the same cells would give −3.60 J/m², or less if those elements reacted in turn"]}, "run_times": ["structure search with the learned potential PET-MAD (104 atoms): 918 s on 16 vCPUs (AMD EPYC).", "r²SCAN relaxation in our DFT code (104 atoms): 242 s on 16 vCPUs (AMD EPYC).", "r²SCAN single point in our DFT code (104 atoms): 232 s on 16 vCPUs (Intel Xeon)."]}